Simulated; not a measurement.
{"title": "H₂O breaking the Ti–N back bond of (*N)₂TiF₂, on β-Si₃N₄(0001) with 6.0 NH₂ and 6.0 NH per nm² (after 1 HF)", "sort": "cleavage of a back bond", "process": "chemical etching, by neutral molecules or atoms in a vacuum, with no ions, light or solvent", "equation": "(*N)₂TiF₂ + H₂O(g) → (*N)TiF₂(OH) + *NH", "notation": "A star marks an atom that is bound to the rest of the solid, a dot a dangling bond, and (g) one molecule or atom in the gas.", "surface": "β-Si₃N₄(0001) with 6.0 NH₂ and 6.0 NH per nm². Ti took the place of the reacting Si atom. On the reacting Ti atom, F took the place of NH₂. The surface had already been through (*N)₂(*NH)TiF + HF(g) → (*N)₂TiF₂···*NH₂. Each earlier step gave the lowest such product that a search found, whatever its barrier. The reacting atom also has a dative bond to *NH₂, which the step's equation leaves out.", "molecules": ["H₂O, water"], "series": [{"series": "A molecule breaks one of a surface atom's bonds (the proton's relay: none; the surface: β-Si₃N₄(0001) with 6.0 NH₂ and 6.0 NH per nm²; the site: 1; the bond: to *N (a back bond); the atom's end groups: F₂; the atom's bonds to the solid: 2; the earlier steps: 1 × HF; the reacting element: Ti)", "what_changes": "the etchant", "here": "H₂O"}, {"series": "A molecule breaks one of a surface atom's bonds (the etchant: H₂O; the proton's relay: none; the surface: β-Si₃N₄(0001) with 6.0 NH₂ and 6.0 NH per nm²; the site: 1; the bond: to *N (a back bond); the atom's end groups: F₂; the atom's bonds to the solid: 2; the earlier steps: 1 × HF)", "what_changes": "the reacting element", "here": "Ti"}, {"series": "A molecule breaks one of a surface atom's bonds (the etchant: H₂O; the proton's relay: none; the surface: β-Si₃N₄(0001) with 6.0 NH₂ and 6.0 NH per nm²; the site: 1; the atom's end groups at first: F; the reacting element: Ti; the kind of bond: one to the solid; the earlier steps' gas: HF)", "what_changes": "the number of earlier steps on that atom", "here": "1, (*N)₂TiF₂, bond to *N (a back bond)"}], "method": {"slab": "The slab was cut from the bulk crystal, with five atomic planes. Its lowest layers are held at the bulk's places, and their cut bonds are capped with H. Its top was annealed with the learned potential PET-MAD-S 1.6, and r²SCAN+rVV10 then chose among several forms. For this record DFT relaxed all but the 60 held atoms of the slab's 159 (TiSi₄₄N₆₈H₄₄F₂), in a periodic cell of 13.16 by 13.16 Å at 120° (1.50 nm²) that is 25 Å high. The cell's sides and the held atoms' places were set beforehand, with our DFT code, another plane-wave PAW code.", "dft": "Plane-wave PAW DFT in VASP 6.6.1, with a cutoff of 500 eV, the Γ point alone, Gaussian smearing of 0.01 eV and a dipole correction. Each gas is one molecule in a box, at the same cutoff. The PAW datasets are VASP's F_GW_new, H_GW, N_GW_new, O_GW_new, Si and Ti_sv_GW, whose projectors are applied in real space on slabs. Structures were converged on r²SCAN+rVV10's own forces, to 0.03 eV/Å unless a doubt says otherwise, by our optimiser, in which a learned potential only chooses the next point. Each energy is then a single point from a fresh start, with its total moment held at a whole number. Where a closed shell on a slab had orbitals that polarise easily, or a narrow gap, a start with opposed moments was tried too, and a triplet if that won, if the gap was narrow or, in r²SCAN+rVV10, if one atom had filled and empty levels close together. A molecule with a small gap was tried at other total moments. Other methods began from r²SCAN+rVV10's moments, and on a slab kept an open shell's total. The lowest state is given, and that search can miss a lower one. The values in HSE06-D3(BJ), rev-vdW-DF2 and RPBE are such single points on r²SCAN+rVV10's structures, and not those methods' own minima or saddles. RPBE has no dispersion term, so can put a state that dispersion binds, as it does a large adsorbed molecule, far too high. Short launches in RPBE start each run, seed its spins, and print the charges of r²SCAN+rVV10's orbitals, which they then hold still. Their energies and forces, of which VASP can warn, aren't used. HSE06's exact exchange is on VASP's coarser grid (PRECFOCK = Fast), which by an estimate puts about 1% of such cases off by 0.02 to 0.05 eV, or over 10% of a small value.", "search": "Paths were searched with the potential PET-MAD (PET-MAD-S 1.6, learned from r²SCAN without spin), with D3(BJ) added. From 2 choices of reacting atoms it relaxed 158 poses with the bonds half made, tried to climb from 8 of them to saddles, and drove the bonds from 16 other starts, and found 15 paths, repeats included. 4 of the lowest paths were then tried in DFT. The record gives one that runs downhill from the gas if there is one, and otherwise the lowest, preferring those without side reactions. Each saddle has a negative curvature in DFT, and was followed down on both sides. A lower path, or another reaction altogether, may exist. Any barrier between the gas and the path's start wasn't searched for in DFT. Beside those counts, a second search from 26 new starts, with another learned potential, offered DFT one further path. The lowest product was also sought by a second search, from new starts. Adsorbed forms were then sought again, by 114 relaxations on PET-MAD, this time also keeping those in which a proton passes to a base. DFT relaxed none of the new forms.", "zero_point_terms": "They are harmonic, from the vibrations of 13 atoms at and around the reacting bonds, with all the others held. DFT's are from central differences of 0.03 Å, which soften the turning of an X–H, so that a free H₂'s or HF's reads up to about 200i cm⁻¹. "}, "known_errors": ["Where 17 saddles from the same search were set against experiments, mostly for small molecules on silicon and metals, r²SCAN+rVV10's energy from the gas was off by 0.38 eV on average (70% of their mean size), and too low in 16. Against seven measured activation energies of eliminations from silanes, halodisilanes and germanes in the gas, r²SCAN+rVV10 with zero-point terms was off by 0.18 eV on average (8%), and missed our mark on the changes between like reactions (0.28 eV off, or about 100% of their mean size). On those molecules ωB97M-V (7%) and CCSD(T) (5%) met our marks. The highest step of one atom's removal didn't predict the measured activation energies of eight whole etches of Si and SiO₂, and missed our mark. Three of those, all by halogens or their atoms, had a stage for which no path to a stable product was found, and the other five were off by 0.8 eV on average (about 80%). These checks, and any counts of repeated searches, are from calculations in our DFT code, another code. The quickest 26 of 28 steps that were searched afresh in both codes had the same sort of outcome, though in one a search found only a part of the path. Their r²SCAN+rVV10 barriers and other energies differed by a mean 0.018 eV (under 2%), and by at most 0.05 eV but for two reaction energies (0.13 and 0.28 eV), whose searches probably found different products. The other 2 weren't compared.", "In a random 44 steps with a whole barrier, a harder search from another seed moved that by a mean 0.04 eV (3%), and lowered no highest saddle by over 0.05 eV, but in two it found only a barrier 0.3 or 0.5 eV (5 or 48%) higher. Of eight with a partial or stray path, it lowered one by 1.05 eV (75% of those barriers' mean). Of 11 with no barrier, it gave a saddle in one. ", "Energies are electronic ones, extrapolated to no smearing, with no zero-point, thermal or entropy terms and no spin–orbit coupling. They hold for this slab and coverage, and the slab's size wasn't varied for this case.", "A lower adsorbed form may still lie nearby. ", "A surface that earlier steps prepared may not be in its lowest form. "], "doubts": ["The crystal's own narrow channels run straight through the slab, to its held back."], "reacting_bonds": {"mechanism_searched": "The reacting Ti atom gains OH, and the N atom from which it parts gains H.", "site_and_mechanism": "directly", "bonds_to_form": ["Ti85–O160", "N94–H161"], "bonds_to_break": ["O160–H161", "Ti85–N94"]}, "outcome": "One saddle was found on the path.", "values": [{"quantity": "barrier", "definition": "The energy of the saddle less that of the adsorbed complex. The path itself starts 0.05 eV above the latter, and no barrier between those two was calculated.", "eV": {"r²SCAN+rVV10": 0.49, "HSE06-D3(BJ)": 0.65, "rev-vdW-DF2": 0.55, "RPBE": 0.94}, "agreement": "The slab's 3 methods with dispersion span 0.16 eV, or 33% of r²SCAN+rVV10's value.", "zero_point_term_to_add_eV": {"r²SCAN+rVV10": -0.08}}, {"quantity": "saddle's energy from the gas", "definition": "The energy of the saddle less that of the reactants apart. It's negative where the saddle lies below the gas's level.", "eV": {"r²SCAN+rVV10": -0.05, "HSE06-D3(BJ)": 0.16, "rev-vdW-DF2": 0.05, "RPBE": 0.7}, "agreement": "The slab's 3 methods with dispersion disagree on the sign, and span 0.21 eV. RPBE, without dispersion, has the opposite sign to r²SCAN+rVV10.", "zero_point_term_to_add_eV": {"r²SCAN+rVV10": 0.0}}, {"quantity": "reverse barrier", "definition": "The energy of the saddle less that of the path's end.", "eV": {"r²SCAN+rVV10": 0.27, "HSE06-D3(BJ)": 0.27, "rev-vdW-DF2": 0.23, "RPBE": 0.19}, "agreement": "The slab's 3 methods with dispersion span 0.04 eV, or 15% of r²SCAN+rVV10's value.", "zero_point_term_to_add_eV": {"r²SCAN+rVV10": -0.12}}, {"quantity": "adsorption energy", "definition": "The energy of the adsorbed complex less that of the reactants apart. It's negative where the gas binds, before it reacts. Only places near the reacting sites were searched.", "eV": {"r²SCAN+rVV10": -0.54, "HSE06-D3(BJ)": -0.49, "rev-vdW-DF2": -0.5, "RPBE": -0.24}, "agreement": "The slab's 3 methods with dispersion agree on the sign, and span 0.05 eV, or 9% of r²SCAN+rVV10's value. RPBE, without dispersion, has the same sign as r²SCAN+rVV10.", "zero_point_term_to_add_eV": {"r²SCAN+rVV10": 0.08}}, {"quantity": "reaction energy", "definition": "The energy of the path's end less that of the reactants apart. It's negative where the step releases energy. The product is the minimum in which this path ends, and may not be the lowest.", "eV": {"r²SCAN+rVV10": -0.33, "HSE06-D3(BJ)": -0.11, "rev-vdW-DF2": -0.18, "RPBE": 0.51}, "agreement": "The slab's 3 methods with dispersion agree on the sign, and span 0.22 eV, or 67% of r²SCAN+rVV10's value. RPBE, without dispersion, has the opposite sign to r²SCAN+rVV10.", "zero_point_term_to_add_eV": {"r²SCAN+rVV10": 0.12}}, {"quantity": "reaction energy to the lowest product found", "definition": "The same equation's energy, to the lowest product of a separate search over sites and conformers, which a learned potential proposed and DFT relaxed. No path to that product was calculated. This case's series take this value. Its route or site: directly. In it N79 is bonded to H161, Si43 and Si67; Ti85 is bonded to O160, F157, F158, N94, N148 and N99; O160 is bonded to H162 and Ti85; H161 is bonded to N79. The lowest product also has Ti85–N148 formed, which its energy includes.", "eV": {"r²SCAN+rVV10": -1.22, "HSE06-D3(BJ)": -1.07, "rev-vdW-DF2": -1.14, "RPBE": -0.83}, "agreement": "The slab's 3 methods with dispersion agree on the sign, and span 0.15 eV, or 12% of r²SCAN+rVV10's value. RPBE, without dispersion, has the same sign as r²SCAN+rVV10."}], "rate_constants": {"about": "log₁₀ of rates in s⁻¹ over one saddle at one site, by harmonic transition-state theory. Each takes its method's energies, and r²SCAN+rVV10's quantum vibrations of the atoms that the zero-point terms cover, with those under 50 cm⁻¹ raised to that. The spread is that of the methods with dispersion. It isn't the whole error, since tunnelling, other paths, anharmonic motion and the other atoms' entropy are left out. None is given where a barrier is too low for the theory, or from a molecule that the method binds by under 3kT. They haven't been checked against measurements, and aren't rates of growth or etching.", "tables": [{"of": "From the gas over the saddle. It's for a free site and an ideal gas at 1 Torr, and holds while adsorbed molecules mostly desorb again. None is given where they would mostly fill the site.", "rates": [{"celsius": 25, "log10_per_second": {"r²SCAN+rVV10": 3.0, "HSE06-D3(BJ)": -0.6, "rev-vdW-DF2": 1.2, "RPBE": -9.8}, "spread_in_decades": 3.6}, {"celsius": 250, "log10_per_second": {"r²SCAN+rVV10": 2.3, "HSE06-D3(BJ)": 0.3, "rev-vdW-DF2": 1.3, "RPBE": -5.0}, "spread_in_decades": 2.0}, {"celsius": 600, "log10_per_second": {"r²SCAN+rVV10": 2.1, "HSE06-D3(BJ)": 0.9, "rev-vdW-DF2": 1.5, "RPBE": -2.3}, "spread_in_decades": 1.2}]}, {"of": "From the adsorbed complex over the saddle. The molecule can desorb instead, so this doesn't rank gases by how readily they react.", "rates": [{"celsius": 25, "log10_per_second": {"r²SCAN+rVV10": 4.6, "HSE06-D3(BJ)": 1.9, "rev-vdW-DF2": 3.6, "RPBE": -3.0}, "spread_in_decades": 2.7}, {"celsius": 250, "log10_per_second": {"r²SCAN+rVV10": 7.4, "HSE06-D3(BJ)": 5.8, "rev-vdW-DF2": 6.8, "RPBE": 3.1}, "spread_in_decades": 1.6}, {"celsius": 600, "log10_per_second": {"r²SCAN+rVV10": 8.9, "HSE06-D3(BJ)": 7.9, "rev-vdW-DF2": 8.5, "RPBE": null}, "spread_in_decades": 1.0}]}, {"of": "Backwards from the path's end over the saddle.", "rates": [{"celsius": 25, "log10_per_second": {"r²SCAN+rVV10": 9.8, "HSE06-D3(BJ)": 9.9, "rev-vdW-DF2": 10.5, "RPBE": 11.2}, "spread_in_decades": 0.7}, {"celsius": 250, "log10_per_second": {"r²SCAN+rVV10": 11.1, "HSE06-D3(BJ)": 11.1, "rev-vdW-DF2": 11.5, "RPBE": 11.8}, "spread_in_decades": 0.4}, {"celsius": 600, "log10_per_second": {"r²SCAN+rVV10": 11.7, "HSE06-D3(BJ)": 11.8, "rev-vdW-DF2": 12.0, "RPBE": 12.2}, "spread_in_decades": 0.3}]}]}, "states": {"about": "All of these are r²SCAN+rVV10's, unless a key names another method. An atom's number is its place in the cell, and a bonded neighbour is any atom within about 1.3 times the sum of the covalent radii, which at a saddle can be a mere contact. Energies count from the surface before the step, with any arriving gas far away. An imaginary wavenumber is from DFT's curvature along a direction that the optimiser's model gave, so its size is roughly a lower limit. Stiff vibrations are the harmonic ones above 1300 cm⁻¹, of the atoms around the reacting bonds alone. A slab's gap and edges are those of the whole thin slab at its k-points, surface states and underside included, so they aren't the material's own. Where a molecule has no bound empty level, its LUMO is a state of its box. The dipole is the whole cell's, and is positive where its positive end is on top. Bader's charges are from VASP's smooth valence density, in basins that critic2 found, and in tests lay up to 0.23 e from those of our DFT code (about 6% of Si's, and 10% of H's). ", "in_order": [{"state": "the surface before the step", "is": "a minimum", "lengths_Å": {"Ti85–N94": 1.96}, "stiff_vibrations_per_cm": [1633, 3184, 3283], "bonded_neighbours_Å": {"Ti85": "F157 1.85, F158 1.89, N79 1.93, N94 1.96, N99 2.13", "N94": "Si91 1.73, Si88 1.74, Ti85 1.96"}, "bader_charges_e": {"Ti85": 2.25, "N94": -2.05}, "gap_eV": {"r²SCAN+rVV10": 2.51, "HSE06-D3(BJ)": 3.66}, "band_edges_from_the_vacuum_eV": {"r²SCAN+rVV10": {"highest_filled": -4.66, "lowest_empty": -2.15}, "HSE06-D3(BJ)": {"highest_filled": -5.26, "lowest_empty": -1.59}}, "dipole_e_Å": 0.41}, {"state": "the arriving gas", "is": "a molecule of H₂O", "lengths_Å": {"O160–H161": 0.96}, "stiff_vibrations_per_cm": [1629, 3778, 3882], "bonded_neighbours_Å": {"O160": "H161 0.96, H162 0.96", "H161": "O160 0.96"}, "bader_charges_e": {"O160": -1.25, "H161": 0.62}, "homo_lumo_gap_eV": {"r²SCAN+rVV10": 7.19, "HSE06-D3(BJ)": 7.95}}, {"state": "the adsorbed complex", "is": "a minimum off the path, the lowest that was found with the gas whole, which may lie at another site", "energy_eV": -0.54, "lengths_Å": {"O160–H161": 0.98, "H161–F157": 1.77, "H161–Ti85": 2.84}, "stiff_vibrations_per_cm": [1633, 1647, 3139, 3256, 3520, 3840], "bonded_neighbours_Å": {"Ti85": "F158 1.89, F157 1.90, N79 1.93, N94 1.95, N99 2.11", "F157": "Ti85 1.90", "O160": "H162 0.96, H161 0.98", "H161": "O160 0.98"}, "bader_charges_e": {"Ti85": 2.24, "F157": -0.74, "O160": -1.33, "H161": 0.7, "sum over the atoms from the gas": -0.01}, "gap_eV": {"r²SCAN+rVV10": 2.48, "HSE06-D3(BJ)": 3.62}, "dipole_e_Å": 0.48}, {"state": "the path's start", "is": "a minimum", "energy_eV": -0.49, "lengths_Å": {"Ti85–O160": 3.46, "N94–H161": 2.01, "O160–H161": 0.98, "Ti85–N94": 1.99}}, {"state": "the saddle", "is": "a saddle", "energy_eV": -0.05, "lengths_Å": {"Ti85–O160": 2.21, "N94–H161": 1.29, "O160–H161": 1.22, "Ti85–N94": 2.26}, "angles_deg": {"H161–O160–Ti85": 71, "N94–Ti85–O160": 66, "O160–H161–N94": 151, "Ti85–N94–H161": 68}, "imaginary_wavenumber_per_cm": 863, "stiff_vibrations_per_cm": [1496, 1574, 1628, 3153, 3194, 3785], "bonded_neighbours_Å": {"Ti85": "F158 1.84, F157 1.86, N79 1.95, N99 2.11, N94 2.26, H161 2.15, O160 2.21", "N94": "H161 1.29, Si88 1.74, Si91 1.74, Ti85 2.26", "O160": "H162 0.96, H161 1.22, Ti85 2.21", "H161": "O160 1.22, N94 1.29, Ti85 2.15"}, "bader_charges_e": {"Ti85": 2.3, "N94": -2.07, "O160": -1.26, "H161": 0.55, "sum over the atoms from the gas": -0.09}, "gap_eV": {"r²SCAN+rVV10": 2.3, "HSE06-D3(BJ)": 3.44}, "dipole_e_Å": 0.44}, {"state": "the path's end", "is": "a minimum", "energy_eV": -0.33, "lengths_Å": {"Ti85–O160": 2.0, "N94–H161": 1.03, "O160–H161": 1.81, "Ti85–N94": 2.63}, "stiff_vibrations_per_cm": [1607, 3173, 3188, 3362, 3782], "bonded_neighbours_Å": {"Ti85": "F158 1.81, F157 1.86, O160 2.00, N79 2.01, N99 2.13, N103 2.54", "N94": "H161 1.03, Si88 1.75, Si91 1.75", "O160": "H162 0.96, Ti85 2.00", "H161": "N94 1.03"}, "bader_charges_e": {"Ti85": 2.3, "N94": -2.0, "O160": -1.23, "H161": 0.49, "sum over the atoms from the gas": -0.15}, "gap_eV": {"r²SCAN+rVV10": 2.51, "HSE06-D3(BJ)": 3.65}, "dipole_e_Å": 0.45}]}, "structures": {"about": "Positions in Å of the reacting groups and the atoms that hold them, with the vacuum along +z. The minima and saddles are r²SCAN+rVV10's. The slab is periodic in its plane, so two bonded atoms may be printed a cell apart.", "the path's start": "N79 1.93 1.32 11.55; Ti85 1.65 1.82 13.38; Si88 3.87 4.01 13.04; Si91 1.16 5.14 13.04; N94 2.16 3.74 13.28; N99 -0.31 2.54 13.02; N103 2.18 -1.01 12.95; F157 2.96 1.40 14.64; F158 0.58 0.82 14.56; O160 2.08 3.68 16.27; H161 2.18 3.66 15.29; H162 2.22 2.76 16.50", "the saddle": "N79 1.90 1.31 11.58; Ti85 1.52 1.60 13.48; Si88 3.89 4.01 13.03; Si91 1.17 5.15 13.03; N94 2.18 3.76 13.30; N99 -0.34 2.51 13.05; N103 2.20 -1.04 12.93; F157 2.99 1.11 14.52; F158 0.40 0.42 14.32; O160 1.25 2.79 15.32; H161 1.89 3.44 14.52; H162 1.84 2.31 15.91", "the path's end": "N79 1.87 1.29 11.59; Ti85 1.41 1.34 13.55; Si88 3.94 4.03 13.03; Si91 1.17 5.19 13.03; N94 2.23 3.82 13.28; N99 -0.33 2.45 13.02; N103 2.18 -1.01 12.96; F157 2.97 1.04 14.51; F158 0.15 0.15 14.11; O160 0.99 2.41 15.19; H161 2.06 3.53 14.25; H162 1.54 2.03 15.88"}, "run_times": ["r²SCAN+rVV10 relaxation in VASP, with the learned potential PET-MAD choosing the steps (157 atoms): 768 s on 16 vCPUs (AMD EPYC).", "r²SCAN+rVV10 single point in VASP, after a rough start in RPBE, 16 runs (157 to 162 atoms): 788 to 1,292 s each on 32 vCPUs (AMD EPYC, Intel Xeon).", "search for the lowest product with the learned potential PET-MAD and D3(BJ), 4 runs (159 to 162 atoms): 357 to 1,214 s each on 16 vCPUs (AMD EPYC, Intel Xeon).", "r²SCAN+rVV10 relaxation in VASP, with the learned potential PET-MAD choosing the steps, 12 runs (157 to 162 atoms): 304 to 1,282 s each on 32 vCPUs (AMD EPYC, Intel Xeon).", "r²SCAN+rVV10 relaxation of a molecule in VASP, with the learned potential PET-MAD choosing the steps, 2 runs (2 to 3 atoms): 79 to 112 s each on 8 vCPUs (AMD EPYC).", "r²SCAN+rVV10 single point of a molecule in VASP, after a rough start in RPBE, 2 runs (2 to 3 atoms): 91 to 94 s each on 8 vCPUs (AMD EPYC).", "relaxations with the learned potential PET-MAD and D3(BJ) (159 atoms): 843 s on 8 vCPUs (AMD EPYC).", "search for the step's paths with the learned potential PET-MAD and D3(BJ) (162 atoms): 6,774 s on 16 vCPUs (AMD EPYC).", "starts for a second search with the learned potential PET-MAD and D3(BJ) (162 atoms): 465 s on 8 vCPUs (AMD EPYC).", "searches for saddles and their ends with a learned potential, and not DFT (162 atoms): 125 s on one shared H100.", "single points on a second search's paths with the learned potential PET-MAD and D3(BJ) (162 atoms): 114 s on 4 vCPUs (AMD EPYC).", "r²SCAN+rVV10 search for saddles and their ends in VASP, with the learned potential PET-MAD choosing the steps (162 atoms): 6,255 s on 32 vCPUs (Intel Xeon).", "first guesses at the step's saddles with the learned potential PET-MAD and D3(BJ) (162 atoms): 366 s on 16 vCPUs (AMD EPYC).", "relaxations with a learned potential, and not DFT (162 atoms): 60 s on one shared H100.", "checks of the proposed structures with the learned potential PET-MAD and D3(BJ) (162 atoms): 28 s on 8 vCPUs (AMD EPYC).", "rev-vdW-DF2 single point in VASP, after a rough start in RPBE, 5 runs (159 to 162 atoms): 610 to 755 s each on 16 vCPUs (AMD EPYC, Intel Xeon).", "RPBE single point in VASP, after a rough start in RPBE, 5 runs (159 to 162 atoms): 432 to 579 s each on 16 vCPUs (AMD EPYC, Intel Xeon).", "HSE06-D3(BJ) single point in VASP, after a rough start in RPBE, 5 runs (159 to 162 atoms): 614 to 10,447 s each on 32 vCPUs (AMD EPYC, Intel Xeon).", "rev-vdW-DF2 single point of a molecule in VASP, after a rough start in RPBE (3 atoms): 38 s on 8 vCPUs (Intel Xeon).", "RPBE single point of a molecule in VASP, after a rough start in RPBE (3 atoms): 19 s on 8 vCPUs (Intel Xeon).", "HSE06-D3(BJ) single point of a molecule in VASP, after a rough start in RPBE (3 atoms): 25 s on 8 vCPUs (Intel Xeon).", "r²SCAN+rVV10 force constants by finite differences in VASP, 4 runs (159 to 162 atoms): 5,469 to 9,145 s each on 32 vCPUs (AMD EPYC, Intel Xeon).", "r²SCAN+rVV10 force constants by finite differences in VASP (3 atoms): 425 s on 8 vCPUs (Intel Xeon).", "search for adsorbed complexes with the learned potential PET-MAD and D3(BJ) (162 atoms): 783 s on 16 vCPUs (Intel Xeon)."]}